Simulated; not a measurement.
{"subject": "A step of wet etching: the Y–O bond of Y(OH)₂(H₂O)–OSi(OH)₃, attacked in water by HF₂⁻, with 3 further water molecules", "context": "The cluster is a free molecule that stands for one site of a silicate of Y, with no lattice to hold it. A metal starts with at most four neighbours here, fewer than it has in many solids, and so may react far more easily than its film. Its levels include its uptake of water, which is taken to be fast, so they aren't like for like with a nonmetal's. It can take up only the case's own few waters, which it shares with any second metal, so it may still have too few. The etchant is met in buffered and dilute HF. Clusters and etchants are crossed systematically, so this needn't be a workable etch, and one step's rate isn't a film's etch rate.", "cluster_smiles": "O[Si](O)(O)[O:2][Y:1]([OH])([OH])<-[OH2]", "etchant_smiles": "[F-:3].F", "numbered_atoms": "1 is the centre, 2 leaves it, and 3 or an atom like it attacks. Protons on N, O, S and halogens are free to move, so the names are of the starting forms.", "total_charge": -1, "method": {"search": "A learned potential (OrbMol-v2), with a correction for the solvent that we fitted to DFT, searched at random for the complexes, intermediates and saddles, with protons passing directly or by way of the other molecules. It kept only paths on which the named etchant breaks the named bond, though a water may bind the centre too, and which leave the cluster's other bonds whole. So an attack by another of the molecules, on another bond or on a capping group may be faster. It also left out structures with a further bridge to a metal, which can be much lower. Most of that search ran on a quicker network that we taught to copy the potential, which then refined the lowest. A second search tried more of the waters on each metal, and other ways of sharing them and their protons, at the minima and saddles of the likelier paths, and a third did so again at those that then seemed to decide the barrier. DFT converged those that seemed clearly lower, and ωB97M-V chose among them. B3LYP-D4 binds each of a metal's ligands about 10 kJ/mol more weakly than ωB97M-V. That, and its liking for H₃O⁺, were then allowed for in choosing those forms, the paths and the side wells. All structures are closed shells, so no path by way of radicals, or of the solid's own electrons and holes, was searched.", "structures_and_vibrations": "B3LYP-D4 in PySCF, in a C-PCM continuum of water with SMD's radii (but at least 2 Å for metals), then converged the lowest candidates, followed each saddle downhill to both its ends by relaxations in short steps, and gave the vibrations, by differences of its forces. Its basis is def2-SVP on H to F, and def2-TZVP on heavier atoms without the main groups' f functions, with diffuse functions on N, chalcogens and halogens. Every structure, vibration and energy here is from DFT or beyond. ", "energies": "Final energies are single points by PySCF, in the def2-TZVPD basis with density fitting, in SMD's continuum of water at 25 °C, with SMD18's radii for Br and I and at least 2 Å for each metal. Elements past Kr have def2's scalar-relativistic core potentials, and there is no other relativity, no spin–orbit coupling and no counterpoise correction. The second continuum is C-PCM, with 1.2 times the van der Waals radii (1.32 Å for H, and at least 2.4 Å for metals) and no surface tensions. The values in a vacuum are on the same structures. There most ions with two or more negative charges don't bind their last electrons, which only the basis holds in. CCSD(T) is a composite estimate of its basis limit in a vacuum, with ωB97M-V's solvation energy added: Hartree–Fock in quadruple zeta, MP2's correlation extrapolated from triple and quadruple zeta (both by PySCF), and Psi4's DLPNO-CCSD(T) less its local MP2 in triple zeta, with its normal cut-offs, but for a tight one on pairs and looser ones on triples. The bases are jun-cc-pV(n+d)Z for H, B to F and Al to Cl, cc-pwCVnZ for the d block, and aug-cc-pwCVnZ less its highest diffuse shell for the heavier p block, with core potentials from Cu on. The d block's outer cores and the heavier p block's d shells are correlated, and other cores are frozen. On 14 small reactions of ours, the local approximation was 0.014 eV (0.6% of their mean size) from canonical CCSD(T) on average, and at most 0.04 eV (3%), and bound every complex a little too weakly.", "charges_and_bond_orders": "Charges, Wiberg's bond orders (both in intrinsic atomic orbitals) and frontier levels are ωB97M-V's in SMD. Atoms are numbered by their lines in that point's own structure, and angles are in degrees.", "free_energies": "A free energy adds to each method's energy the zero-point and thermal terms of a rigid rotor and harmonic oscillator, with Grimme's free-rotor entropy for soft modes, at 1 mol/L. Each state is the lowest arrangement that was found for it, with no symmetry number or entropy of conformers, so values are for one bond. Changes of conformer and of hydrogen bonds, the moves of protons away from an intermediate's centre or within the reactants' and products' complexes, and a metal's uptake of water are all taken to be fast.", "barriers_and_rates": "The barrier is the largest rise in free energy along the path, from the separate reactants, their complex, or any intermediate that is reached before that rise's top. B3LYP-D4, with estimated thermal terms, judges which minima off the path are so reached. But where such a minimum seemed deep enough to raise the barrier, and its way in lay within about 30 kJ/mol of that top, ωB97M-V at 25 °C settles it for all methods. Every method's barrier is along the path that is lowest by ωB97M-V, which needn't be its own lowest. Rates are Eyring's, with no tunnelling or recrossing. The continuum is that of pure water at 25 °C at every temperature, which is a rough stand-in for a hot or concentrated bath, and its own entropy is counted in the energy. Bringing molecules together costs a gas's entropy here, so a barrier from the separate reactants probably grows too fast with temperature, by roughly 15 kJ/mol in 100 K, and these rates give no reliable activation energy."}, "known_errors": "These calculations missed their check against measurements, in every method. On 31 measured rates of molecules in water, ωB97M-V's barriers are 13 kJ/mol (17%) off on average, which is over a hundredfold in rate. It orders 49 of 53 clearly different pairs of molecules' rates rightly, but its differences are about as far off as the measured ones are large. Against 19 etch rates of Si, Ge and their compounds, each taken as one site's barrier, it's 27 kJ/mol (30%) off, and orders only 16 of 21 clear pairs rightly, so it doesn't predict selectivities. Its 22 activation energies are 30 kJ/mol (51%) too low on average. No molecule tested an oxidation, fluoride's attack on Si, or any bond of Si or Ge but Si–O, and nothing tested HfO₂, ZrO₂, a low-k film or any III–V compound but AlN. For metals, ωB97M-V's barriers are 15 kJ/mol (29%) too low on average for eight exchanges on dissolved Al and Ga. Against nine etch rates of metals' oxides they are 44 (54%) too low, and order only 8 of 14 clear pairs rightly. In our own tests, three new searches in place of the one, with an earlier and less thorough way of following them up, moved 102 barriers by 4 kJ/mol (6%) on average, 13 of them by over 10, and by at most 26. Converging and vibrating the structures again in a triple-zeta basis on every atom moved 21 smaller cases' barriers by 1.2 kJ/mol (1.4%) on average, and by at most 4. The forces leave out the grid's response. Adding it, on a finer grid, moved 34 structures' free energies by 0.3 kJ/mol on average (0.4% of a typical barrier), and by at most 3.", "separate_reactants": {"about": "The zero of every level is the cluster alone at 1 mol/L, and the etchant together with its waters at 1 mol/L, each in the continuum. Its metal has taken up no more water there, so the other levels include any that it then binds. The etchant's waters are arranged as in a further search, for forms with fewer hydrogen bonds, whose softer vibrations lower the free energy. ", "cluster": {"centre": "Y6", "centre's_charge": 1.64, "centre's_neighbours": [{"atoms": "Y6–O5", "group": "O(Si), which leaves", "length_ang": 2.156, "bond_order": 0.63, "charge": -1.03, "hydrogen_bonds_accepted": 0}, {"atoms": "Y6–O7", "group": "OH", "length_ang": 2.164, "bond_order": 0.64, "charge": -0.92, "hydrogen_bonds_accepted": 1, "angle_from_the_leaving_atom": 92}, {"atoms": "Y6–O8", "group": "OH", "length_ang": 2.121, "bond_order": 0.77, "charge": -0.94, "hydrogen_bonds_accepted": 0, "angle_from_the_leaving_atom": 112}, {"atoms": "Y6–O9", "group": "OH₂", "length_ang": 2.366, "bond_order": 0.33, "charge": -0.7, "hydrogen_bonds_accepted": 0, "angle_from_the_leaving_atom": 115}], "highest_filled_eV": -10.566, "lowest_empty_eV": 0.45}, "etchant_with_its_waters": {"molecules": "HF₂⁻ + 3 H₂O", "highest_filled_eV": -11.33, "imaginary_modes_counted_as_real_per_cm": ["52i"]}}, "mechanism": "binding first: the metal takes a new group, beside its waters or in place of one, and the bond breaks afterwards", "lowest_path_found": [{"point": "the reactants' complex", "molecules": "SiYH₁₂O₉⁺ + 2 F⁻ + H₂O", "free_energy_at_25_C_kJ_per_mol": {"ωB97M-V": -60.6, "PBE0-D3(BJ)": -52.9, "r²SCAN-D4": -67.9, "LC-ωPBE-D3(BJ)": -52.8, "ωB97M-V in C-PCM": -97.6}, "energy_without_thermal_terms_by_ωB97M-V_kJ_per_mol": -164.1, "centre": "Y6", "centre's_charge": 1.4, "centre's_neighbours": [{"atoms": "Y6–O5", "group": "O(Si), which leaves", "length_ang": 2.175, "bond_order": 0.62, "charge": -1.01, "hydrogen_bonds_accepted": 0}, {"atoms": "Y6–O7", "group": "OH₂", "length_ang": 2.472, "bond_order": 0.25, "charge": -0.74, "hydrogen_bonds_accepted": 1, "angle_from_the_leaving_atom": 87}, {"atoms": "Y6–O8", "group": "OH", "length_ang": 2.108, "bond_order": 0.85, "charge": -0.89, "hydrogen_bonds_accepted": 0, "angle_from_the_leaving_atom": 102}, {"atoms": "Y6–O9", "group": "OH₂", "length_ang": 2.381, "bond_order": 0.33, "charge": -0.74, "hydrogen_bonds_accepted": 0, "angle_from_the_leaving_atom": 91}, {"atoms": "Y6–O12", "group": "OH₂", "length_ang": 2.382, "bond_order": 0.33, "charge": -0.73, "hydrogen_bonds_accepted": 0, "angle_from_the_leaving_atom": 87}, {"atoms": "Y6–O14", "group": "OH₂", "length_ang": 2.411, "bond_order": 0.3, "charge": -0.72, "hydrogen_bonds_accepted": 0, "angle_from_the_leaving_atom": 168}]}, {"point": "saddle 1", "what": "Between the two ends of its descents, Y6–F10 forms.", "unstable_mode_per_cm": "70i", "that_mode_mostly_changes": ["Y6–F10"], "free_energy_at_25_C_kJ_per_mol": {"ωB97M-V": -55.7, "PBE0-D3(BJ)": -43.4, "r²SCAN-D4": -63.4, "LC-ωPBE-D3(BJ)": -45.0, "ωB97M-V in C-PCM": -92.9}, "energy_without_thermal_terms_by_ωB97M-V_kJ_per_mol": -161.0, "centre": "Y6", "centre's_charge": 1.41, "centre's_neighbours": [{"atoms": "Y6–O5", "group": "O(Si), which leaves", "length_ang": 2.179, "bond_order": 0.6, "charge": -1.02, "hydrogen_bonds_accepted": 0}, {"atoms": "Y6–O7", "group": "OH₂", "length_ang": 2.428, "bond_order": 0.28, "charge": -0.75, "hydrogen_bonds_accepted": 0, "angle_from_the_leaving_atom": 92}, {"atoms": "Y6–O8", "group": "OH", "length_ang": 2.144, "bond_order": 0.76, "charge": -0.93, "hydrogen_bonds_accepted": 0, "angle_from_the_leaving_atom": 106}, {"atoms": "Y6–O9", "group": "OH₂", "length_ang": 2.412, "bond_order": 0.32, "charge": -0.73, "hydrogen_bonds_accepted": 0, "angle_from_the_leaving_atom": 87}, {"atoms": "Y6–F10", "group": "F", "length_ang": 2.947, "bond_order": 0.1, "charge": -0.67, "hydrogen_bonds_accepted": 4, "angle_from_the_leaving_atom": 77}, {"atoms": "Y6–O12", "group": "OH₂", "length_ang": 2.409, "bond_order": 0.3, "charge": -0.73, "hydrogen_bonds_accepted": 0, "angle_from_the_leaving_atom": 159}, {"atoms": "Y6–O14", "group": "OH₂", "length_ang": 2.427, "bond_order": 0.29, "charge": -0.73, "hydrogen_bonds_accepted": 0, "angle_from_the_leaving_atom": 84}]}, {"point": "intermediate 1", "what": "an intermediate with the bond whole, and a new group other than water on the metal", "molecules": "SiYH₁₀O₈F + F⁻ + 2 H₂O", "free_energy_at_25_C_kJ_per_mol": {"ωB97M-V": -85.1, "PBE0-D3(BJ)": -77.8, "r²SCAN-D4": -92.9, "LC-ωPBE-D3(BJ)": -77.4, "ωB97M-V in C-PCM": -131.5}, "energy_without_thermal_terms_by_ωB97M-V_kJ_per_mol": -185.4, "centre": "Y6", "centre's_charge": 1.46, "centre's_neighbours": [{"atoms": "Y6–O5", "group": "O(Si), which leaves", "length_ang": 2.257, "bond_order": 0.47, "charge": -1.02, "hydrogen_bonds_accepted": 1}, {"atoms": "Y6–O7", "group": "OH₂", "length_ang": 2.391, "bond_order": 0.33, "charge": -0.72, "hydrogen_bonds_accepted": 0, "angle_from_the_leaving_atom": 87}, {"atoms": "Y6–O8", "group": "OH", "length_ang": 2.206, "bond_order": 0.58, "charge": -0.91, "hydrogen_bonds_accepted": 1, "angle_from_the_leaving_atom": 93}, {"atoms": "Y6–O9", "group": "OH₂", "length_ang": 2.394, "bond_order": 0.32, "charge": -0.74, "hydrogen_bonds_accepted": 0, "angle_from_the_leaving_atom": 89}, {"atoms": "Y6–F11", "group": "F", "length_ang": 2.136, "bond_order": 0.58, "charge": -0.66, "hydrogen_bonds_accepted": 0, "angle_from_the_leaving_atom": 168}, {"atoms": "Y6–O14", "group": "OH₂", "length_ang": 2.439, "bond_order": 0.29, "charge": -0.74, "hydrogen_bonds_accepted": 0, "angle_from_the_leaving_atom": 83}], "imaginary_modes_counted_as_real_per_cm": ["6i"]}, {"point": "saddle 2", "what": "Between the two ends of its descents, Y6–F10 forms.", "unstable_mode_per_cm": "73i", "that_mode_mostly_changes": ["Y6–F10"], "free_energy_at_25_C_kJ_per_mol": {"ωB97M-V": -72.4, "PBE0-D3(BJ)": -58.5, "r²SCAN-D4": -79.2, "LC-ωPBE-D3(BJ)": -59.7, "ωB97M-V in C-PCM": -119.5}, "energy_without_thermal_terms_by_ωB97M-V_kJ_per_mol": -177.7, "centre": "Y6", "centre's_charge": 1.41, "centre's_neighbours": [{"atoms": "Y6–O5", "group": "O(Si), which leaves", "length_ang": 2.19, "bond_order": 0.58, "charge": -1.03, "hydrogen_bonds_accepted": 0}, {"atoms": "Y6–O7", "group": "OH₂", "length_ang": 2.422, "bond_order": 0.29, "charge": -0.73, "hydrogen_bonds_accepted": 0, "angle_from_the_leaving_atom": 159}, {"atoms": "Y6–O8", "group": "OH₂", "length_ang": 2.468, "bond_order": 0.25, "charge": -0.74, "hydrogen_bonds_accepted": 0, "angle_from_the_leaving_atom": 95}, {"atoms": "Y6–O9", "group": "OH₂", "length_ang": 2.512, "bond_order": 0.24, "charge": -0.74, "hydrogen_bonds_accepted": 0, "angle_from_the_leaving_atom": 85}, {"atoms": "Y6–F10", "group": "F", "length_ang": 2.826, "bond_order": 0.13, "charge": -0.66, "hydrogen_bonds_accepted": 4, "angle_from_the_leaving_atom": 77}, {"atoms": "Y6–F11", "group": "F", "length_ang": 2.122, "bond_order": 0.61, "charge": -0.65, "hydrogen_bonds_accepted": 0, "angle_from_the_leaving_atom": 103}, {"atoms": "Y6–O13", "group": "OH", "length_ang": 2.231, "bond_order": 0.56, "charge": -0.91, "hydrogen_bonds_accepted": 1, "angle_from_the_leaving_atom": 93}]}, {"point": "intermediate 2", "what": "an intermediate with the bond whole, and a new group other than water on the metal", "molecules": "SiYH₈O₇F₂⁻ + 3 H₂O", "free_energy_at_25_C_kJ_per_mol": {"ωB97M-V": -101.9, "PBE0-D3(BJ)": -92.9, "r²SCAN-D4": -108.3, "LC-ωPBE-D3(BJ)": -93.3, "ωB97M-V in C-PCM": -151.4}, "energy_without_thermal_terms_by_ωB97M-V_kJ_per_mol": -202.7, "centre": "Y6", "centre's_charge": 1.43, "centre's_neighbours": [{"atoms": "Y6–O5", "group": "O(Si), which leaves", "length_ang": 2.329, "bond_order": 0.38, "charge": -1.02, "hydrogen_bonds_accepted": 2}, {"atoms": "Y6–O7", "group": "OH₂", "length_ang": 2.449, "bond_order": 0.28, "charge": -0.73, "hydrogen_bonds_accepted": 0, "angle_from_the_leaving_atom": 87}, {"atoms": "Y6–O8", "group": "OH", "length_ang": 2.211, "bond_order": 0.58, "charge": -0.91, "hydrogen_bonds_accepted": 1, "angle_from_the_leaving_atom": 85}, {"atoms": "Y6–O9", "group": "OH₂", "length_ang": 2.43, "bond_order": 0.28, "charge": -0.74, "hydrogen_bonds_accepted": 0, "angle_from_the_leaving_atom": 87}, {"atoms": "Y6–F10", "group": "F", "length_ang": 2.164, "bond_order": 0.51, "charge": -0.62, "hydrogen_bonds_accepted": 1, "angle_from_the_leaving_atom": 91}, {"atoms": "Y6–F11", "group": "F", "length_ang": 2.134, "bond_order": 0.59, "charge": -0.65, "hydrogen_bonds_accepted": 0, "angle_from_the_leaving_atom": 173}]}, {"point": "saddle 3", "what": "Between the two ends of its descents, Y6–O5 breaks.", "unstable_mode_per_cm": "92i", "that_mode_mostly_changes": ["O5–Y6"], "free_energy_at_25_C_kJ_per_mol": {"ωB97M-V": -68.5, "PBE0-D3(BJ)": -60.3, "r²SCAN-D4": -79.5, "LC-ωPBE-D3(BJ)": -61.0, "ωB97M-V in C-PCM": -118.2}, "energy_without_thermal_terms_by_ωB97M-V_kJ_per_mol": -169.1, "centre": "Y6", "centre's_charge": 1.46, "centre's_neighbours": [{"atoms": "Y6–O5", "group": "O(Si), which leaves", "length_ang": 3.094, "bond_order": 0.1, "charge": -1.06, "hydrogen_bonds_accepted": 2}, {"atoms": "Y6–O7", "group": "OH₂", "length_ang": 2.403, "bond_order": 0.31, "charge": -0.73, "hydrogen_bonds_accepted": 0, "angle_from_the_leaving_atom": 80}, {"atoms": "Y6–O8", "group": "OH", "length_ang": 2.237, "bond_order": 0.51, "charge": -0.87, "hydrogen_bonds_accepted": 2, "angle_from_the_leaving_atom": 79}, {"atoms": "Y6–O9", "group": "OH₂", "length_ang": 2.442, "bond_order": 0.26, "charge": -0.79, "hydrogen_bonds_accepted": 0, "angle_from_the_leaving_atom": 53}, {"atoms": "Y6–F10", "group": "F", "length_ang": 2.159, "bond_order": 0.52, "charge": -0.62, "hydrogen_bonds_accepted": 1, "angle_from_the_leaving_atom": 72}, {"atoms": "Y6–F11", "group": "F", "length_ang": 2.115, "bond_order": 0.61, "charge": -0.64, "hydrogen_bonds_accepted": 0, "angle_from_the_leaving_atom": 160}, {"atoms": "Y6–O12", "group": "OH₂", "length_ang": 2.442, "bond_order": 0.28, "charge": -0.7, "hydrogen_bonds_accepted": 0, "angle_from_the_leaving_atom": 124}]}, {"point": "the products' complex", "molecules": "YH₆O₄F₂⁻ + SiH₄O₄ + 2 H₂O", "free_energy_at_25_C_kJ_per_mol": {"ωB97M-V": -81.3, "PBE0-D3(BJ)": -75.4, "r²SCAN-D4": -92.0, "LC-ωPBE-D3(BJ)": -74.6, "ωB97M-V in C-PCM": -131.5}, "energy_without_thermal_terms_by_ωB97M-V_kJ_per_mol": -171.0, "centre": "Y6", "centre's_charge": 1.44, "centre's_neighbours": [{"atoms": "Y6–O5", "group": "OH(Si), which leaves", "length_ang": 3.93, "bond_order": 0, "charge": -0.96, "hydrogen_bonds_accepted": 1}, {"atoms": "Y6–O7", "group": "OH", "length_ang": 2.226, "bond_order": 0.54, "charge": -0.9, "hydrogen_bonds_accepted": 1}, {"atoms": "Y6–O8", "group": "OH", "length_ang": 2.268, "bond_order": 0.45, "charge": -0.88, "hydrogen_bonds_accepted": 2}, {"atoms": "Y6–O9", "group": "OH₂", "length_ang": 2.452, "bond_order": 0.27, "charge": -0.74, "hydrogen_bonds_accepted": 0}, {"atoms": "Y6–F10", "group": "F", "length_ang": 2.161, "bond_order": 0.52, "charge": -0.62, "hydrogen_bonds_accepted": 1}, {"atoms": "Y6–F11", "group": "F", "length_ang": 2.139, "bond_order": 0.57, "charge": -0.66, "hydrogen_bonds_accepted": 0}, {"atoms": "Y6–O13", "group": "OH₂", "length_ang": 2.463, "bond_order": 0.27, "charge": -0.7, "hydrogen_bonds_accepted": 0}]}], "barrier": {"at_25_C_kJ_per_mol": {"ωB97M-V": 33.4, "PBE0-D3(BJ)": 32.6, "r²SCAN-D4": 28.9, "LC-ωPBE-D3(BJ)": 32.3, "ωB97M-V in C-PCM": 33.2}, "range_over_the_methods_kJ_per_mol": 4.5, "that_range_as_percent_of_ωB97M-V's_barrier": 13, "by_ωB97M-V_it_runs": "from intermediate 2 to saddle 3", "its_parts_by_ωB97M-V_kJ_per_mol": {"energy_in_a_vacuum": 49.1, "the_continuum": -15.4, "zero_point_energy": -2.6, "thermal_enthalpy": -2.3, "minus_T_times_entropy": 4.6}, "the_same_rise_by_the_structures'_B3LYP-D4_kJ_per_mol": 34.7}, "rates": [{"celsius": 25, "barrier_by_ωB97M-V_kJ_per_mol": 33.4, "log10_of_the_rate_per_second_with_1_mol_per_L_of_etchant": {"ωB97M-V": 6.9, "PBE0-D3(BJ)": 7.1, "r²SCAN-D4": 7.7, "LC-ωPBE-D3(BJ)": 7.1, "ωB97M-V in C-PCM": 7.0}}, {"celsius": 80, "barrier_by_ωB97M-V_kJ_per_mol": 34.1, "log10_of_the_rate_per_second_with_1_mol_per_L_of_etchant": {"ωB97M-V": 7.8, "PBE0-D3(BJ)": 7.9, "r²SCAN-D4": 8.5, "LC-ωPBE-D3(BJ)": 8.0, "ωB97M-V in C-PCM": 7.8}}], "other_minima": [{"point": "intermediate 3", "what": "an intermediate with the bond whole, and a new group other than water on the metal", "molecules": "SiYH₈O₇F₂⁻ + 3 H₂O", "free_energy_at_25_C_kJ_per_mol": {"ωB97M-V": -83.1, "PBE0-D3(BJ)": -79.2, "r²SCAN-D4": -93.0, "LC-ωPBE-D3(BJ)": -78.3, "ωB97M-V in C-PCM": -133.7}, "energy_without_thermal_terms_by_ωB97M-V_kJ_per_mol": -177.0, "centre": "Y6", "centre's_charge": 1.46, "centre's_neighbours": [{"atoms": "Y6–O5", "group": "OH(Si), which leaves", "length_ang": 2.44, "bond_order": 0.27, "charge": -0.88, "hydrogen_bonds_accepted": 0}, {"atoms": "Y6–O7", "group": "OH", "length_ang": 2.201, "bond_order": 0.6, "charge": -0.91, "hydrogen_bonds_accepted": 1, "angle_from_the_leaving_atom": 84}, {"atoms": "Y6–O8", "group": "OH₂", "length_ang": 2.416, "bond_order": 0.3, "charge": -0.75, "hydrogen_bonds_accepted": 0, "angle_from_the_leaving_atom": 79}, {"atoms": "Y6–O9", "group": "OH₂", "length_ang": 2.406, "bond_order": 0.3, "charge": -0.74, "hydrogen_bonds_accepted": 0, "angle_from_the_leaving_atom": 83}, {"atoms": "Y6–F10", "group": "F", "length_ang": 2.157, "bond_order": 0.51, "charge": -0.62, "hydrogen_bonds_accepted": 1, "angle_from_the_leaving_atom": 87}, {"atoms": "Y6–F11", "group": "F", "length_ang": 2.115, "bond_order": 0.62, "charge": -0.64, "hydrogen_bonds_accepted": 0, "angle_from_the_leaving_atom": 174}]}], "ways_into_side_wells": [{"from": "intermediate 2", "to": "intermediate 3", "point": "saddle 4", "what": "Between the two ends of its descents, H18 moves from O7 to O13 and H25 moves from O13 to O5.", "unstable_mode_per_cm": "878i", "that_mode_mostly_changes": ["O13–H18", "O7–H18"], "free_energy_at_25_C_kJ_per_mol": {"ωB97M-V": -77.4, "PBE0-D3(BJ)": -79.9, "r²SCAN-D4": -97.3, "LC-ωPBE-D3(BJ)": -77.1, "ωB97M-V in C-PCM": -131.6}, "energy_without_thermal_terms_by_ωB97M-V_kJ_per_mol": -158.3, "centre": "Y6", "centre's_charge": 1.47, "centre's_neighbours": [{"atoms": "Y6–O5", "group": "OH(Si), which leaves", "length_ang": 2.44, "bond_order": 0.28, "charge": -0.91, "hydrogen_bonds_accepted": 0}, {"atoms": "Y6–O7", "group": "OH₂", "length_ang": 2.331, "bond_order": 0.4, "charge": -0.82, "hydrogen_bonds_accepted": 0, "angle_from_the_leaving_atom": 80}, {"atoms": "Y6–O8", "group": "OH", "length_ang": 2.26, "bond_order": 0.47, "charge": -0.87, "hydrogen_bonds_accepted": 2, "angle_from_the_leaving_atom": 80}, {"atoms": "Y6–O9", "group": "OH₂", "length_ang": 2.434, "bond_order": 0.28, "charge": -0.73, "hydrogen_bonds_accepted": 0, "angle_from_the_leaving_atom": 83}, {"atoms": "Y6–F10", "group": "F", "length_ang": 2.154, "bond_order": 0.53, "charge": -0.61, "hydrogen_bonds_accepted": 1, "angle_from_the_leaving_atom": 87}, {"atoms": "Y6–F11", "group": "F", "length_ang": 2.115, "bond_order": 0.62, "charge": -0.64, "hydrogen_bonds_accepted": 0, "angle_from_the_leaving_atom": 175}], "other_changing_bonds": [{"atoms": "O5–H25", "length_ang": 1.08, "bond_order": 0.55}, {"atoms": "O7–H18", "length_ang": 1.177, "bond_order": 0.46}, {"atoms": "O13–H18", "length_ang": 1.252, "bond_order": 0.39}, {"atoms": "O13–H25", "length_ang": 1.401, "bond_order": 0.28}]}], "net_reaction": {"about": "That bond's reaction with the neutral reagent, between separate molecules in the continuum with no explicit water, each at 1 mol/L but for water, which is pure. Against eight measured equilibria, ωB97M-V's net reactions are 28 kJ/mol (109%) too favourable for the four in which HF replaces a borate's OH, and 6 (47%) off on average for the rest. Against the NBS tables (Wagman et al., J. Phys. Chem. Ref. Data 11, Suppl. 2, 1982), ωB97M-V in SMD hydrates a lone HF 14 kJ/mol (43%) too weakly, and a water 4 kJ/mol (16%) too strongly, which by itself makes the side with HF too high.", "smiles": "F + O[Si](O)(O)[O][Y]([OH])([OH])<-[OH2] >> O[Si](O)(O)O + [OH][Y]([OH])(<-[OH2])[F]", "free_energy_at_25_C_kJ_per_mol": {"ωB97M-V": -46.4, "PBE0-D3(BJ)": -44.0, "r²SCAN-D4": -46.4, "LC-ωPBE-D3(BJ)": -48.2, "CCSD(T)": -43.1, "ωB97M-V in C-PCM": -47.7}, "energy_without_thermal_terms_by_ωB97M-V_kJ_per_mol": -28.9}, "other_saddles_or_held_points": {"about": "These are the structures' own B3LYP-D4 energies, with no thermal terms, above the reactants' complex. None is on the paths above.", "list": [{"between": ["the products' complex", "intermediate 3"], "is_a_saddle": true, "energy_kJ_per_mol": 0.8, "changing_bonds_ang": ["O–Y 3.47"]}, {"between": ["intermediate 1", "an intermediate with the bond whole, and a new group other than water on the metal"], "is_a_saddle": true, "energy_kJ_per_mol": 14.7, "changing_bonds_ang": ["O–H 1.12", "O–H 1.20", "O–H 1.33", "O–H 1.23"]}, {"between": ["the products' complex", "an intermediate with the bond whole, and a new group other than water on the metal"], "is_a_saddle": false, "energy_kJ_per_mol": 19.4, "changing_bonds_ang": ["O–Y 3.94"]}]}, "starts_in_the_search": 10035, "series": ["M(OH)₂(H₂O)–OSi(OH)₃, in which what changes is the element M", "Y(OH)₂(H₂O)–OSi(OH)₃ with each etchant"], "structures_ang": {"the separate cluster": ["O -0.874 2.195 -2.279", "Si -0.771 1.731 -0.690", "O -1.971 2.596 0.047", "O 0.621 2.290 -0.016", "O -0.886 0.142 -0.515", "Y 0.394 -1.366 0.345", "O 1.847 0.118 0.954", "O 1.223 -2.651 -1.124", "O -0.563 -2.593 2.127", "H -0.353 1.686 -2.916", "H -2.862 2.522 -0.324", "H 1.253 -2.605 -2.089", "H 2.797 0.045 0.791", "H 1.184 1.559 0.376", "H -0.768 -2.172 2.978", "H -0.272 -3.496 2.335"], "the reactants' complex": ["O 0.154 2.586 -2.103", "Si -1.199 2.350 -1.185", "O -2.312 1.440 -1.988", "O -1.959 3.826 -1.130", "O -0.830 1.743 0.249", "Y -0.021 0.035 1.324", "O 0.447 -0.987 -0.878", "O -0.400 0.568 3.328", "O -1.973 -1.248 0.863", "F 2.059 0.853 -1.714", "F -2.014 -1.120 -1.675", "O 2.140 0.901 0.823", "O 1.503 -3.380 -0.155", "O 1.145 -1.933 2.086", "H 0.902 1.940 -1.966", "H -2.225 0.451 -1.886", "H -1.427 4.572 -0.819", "H 1.040 -0.343 -1.359", "H -0.540 0.686 4.272", "H -2.798 -0.947 1.272", "H -2.122 -1.240 -0.137", "H -0.426 -1.049 -1.356", "H 2.913 0.423 1.159", "H 2.232 0.928 -0.184", "H 1.170 -2.554 -0.587", "H 2.422 -3.474 -0.451", "H 1.342 -2.590 1.366", "H 0.777 -2.435 2.829"], "saddle 1": ["O 0.513 1.740 -2.387", "Si -0.620 2.326 -1.337", "O -2.147 1.995 -1.867", "O -0.452 3.969 -1.497", "O -0.365 1.762 0.138", "Y 0.015 -0.115 1.177", "O -0.784 -1.407 -0.717", "O -0.019 0.357 3.268", "O -2.375 -0.333 1.419", "F 1.660 -0.336 -1.258", "F -3.077 -0.286 -1.038", "O 0.950 -2.293 1.607", "O 2.443 -2.729 -0.575", "O 2.344 0.557 1.047", "H 1.004 0.954 -2.029", "H -2.536 1.128 -1.559", "H -1.172 4.513 -1.147", "H -0.108 -1.193 -1.387", "H -0.704 0.238 3.937", "H -2.797 0.343 1.969", "H -2.794 -0.268 0.506", "H -1.660 -1.034 -1.023", "H 1.529 -2.582 0.846", "H 1.495 -2.372 2.405", "H 2.178 -1.845 -0.947", "H 2.079 -3.387 -1.187", "H 2.418 0.280 0.096", "H 2.984 0.018 1.537"], "intermediate 1": ["O 1.096 2.369 -1.211", "Si -0.019 2.138 -0.018", "O 0.610 2.501 1.460", "O -1.107 3.347 -0.350", "O -0.662 0.670 -0.058", "Y -0.188 -1.527 0.154", "O -2.529 -1.923 -0.132", "O 0.532 -1.675 -1.926", "O 2.068 -0.954 0.709", "F 1.645 0.534 2.776", "F -0.025 -3.589 0.687", "O 2.446 0.096 -1.829", "O -3.243 0.573 -0.742", "O -0.361 -1.031 2.535", "H 1.615 1.573 -1.486", "H 1.016 1.752 1.984", "H -1.787 3.511 0.319", "H -2.823 -2.636 -0.720", "H 0.801 -2.524 -2.304", "H 2.474 -0.488 -0.054", "H -3.334 0.769 -1.686", "H 2.064 -0.329 1.489", "H 1.744 -0.619 -1.996", "H 3.107 0.017 -2.531", "H -2.275 0.720 -0.533", "H -2.974 -1.087 -0.443", "H 0.397 -0.409 2.762", "H -0.288 -1.780 3.146"], "saddle 2": ["O 0.550 3.373 -0.325", "Si 0.642 2.382 0.995", "O 2.100 1.607 1.044", "O 0.724 3.410 2.294", "O -0.561 1.333 1.031", "Y -1.155 -0.582 0.149", "O -0.997 -2.906 -0.516", "O 0.465 -0.492 -1.710", "O -0.267 -1.574 2.280", "F 1.607 -0.942 0.630", "F -3.005 -0.990 1.106", "O -0.486 1.985 -2.440", "O -2.294 0.392 -1.504", "O 1.635 -3.398 -0.262", "H 0.171 2.949 -1.134", "H 2.015 0.628 0.909", "H 0.050 4.103 2.343", "H -1.537 -3.529 -0.006", "H 1.279 -0.519 -1.170", "H -0.393 -1.018 3.064", "H -3.175 0.744 -1.317", "H 0.656 -1.405 1.974", "H -0.683 2.322 -3.326", "H 0.403 0.405 -2.108", "H -1.299 1.447 -2.136", "H 1.872 -4.008 0.453", "H -0.057 -3.230 -0.438", "H 1.743 -2.487 0.120"], "intermediate 2": ["O 0.571 3.200 0.872", "Si 0.978 1.856 -0.009", "O 0.918 2.336 -1.587", "O 2.512 1.515 0.461", "O 0.014 0.591 0.249", "Y 0.502 -1.683 0.379", "O -1.794 -2.077 -0.374", "O 2.469 -1.004 1.129", "O -0.637 -1.668 2.524", "F 0.984 -1.725 -1.730", "F 0.821 -3.768 0.703", "O 0.217 0.257 -3.242", "O -2.050 0.363 -1.493", "O -1.772 0.748 2.231", "H -0.221 3.682 0.591", "H 0.714 1.628 -2.245", "H 2.621 0.546 0.741", "H -2.071 -1.247 -0.848", "H 3.275 -1.537 1.122", "H -0.077 -1.759 3.311", "H -1.544 0.325 -2.327", "H -1.518 1.445 2.853", "H 0.559 0.178 -4.144", "H 0.550 -0.539 -2.746", "H -1.338 0.556 -0.825", "H -2.465 -2.233 0.308", "H -1.104 -0.794 2.615", "H -1.115 0.810 1.482"], "saddle 3": ["O 1.815 1.992 0.861", "Si 0.418 2.503 0.137", "O 0.121 4.024 0.727", "O 0.671 2.815 -1.472", "O -0.752 1.435 0.325", "Y 0.243 -1.215 -0.924", "O -2.037 -1.226 -1.681", "O 2.038 -0.601 0.262", "O -0.816 -0.924 1.257", "F 0.484 0.339 -2.404", "F 1.250 -2.557 -2.212", "O -0.291 -3.429 -0.044", "O -2.815 1.259 -1.219", "O 1.518 -1.363 2.732", "H 1.984 1.018 0.689", "H 0.025 4.109 1.686", "H 0.615 1.972 -1.985", "H -2.434 -0.311 -1.567", "H 2.909 -0.781 -0.120", "H -0.131 -1.080 1.945", "H -2.001 1.410 -0.626", "H -0.840 0.079 1.107", "H 0.269 -4.185 -0.280", "H -0.520 -3.545 0.892", "H -2.677 1.819 -1.997", "H -2.645 -1.841 -1.242", "H 1.760 -0.639 3.328", "H 1.841 -1.077 1.824"], "the products' complex": ["O -0.650 2.293 -2.437", "Si -0.367 2.512 -0.840", "O 1.129 1.999 -0.444", "O -0.486 4.146 -0.661", "O -1.501 1.797 0.097", "Y -0.003 -1.835 0.187", "O -1.786 -0.667 -0.453", "O 1.311 -0.159 0.965", "O -1.045 -1.656 2.400", "F 0.821 -1.819 -1.811", "F -0.774 -3.830 0.124", "O 0.405 0.084 -3.564", "O 1.885 -3.111 1.124", "O -0.454 0.977 2.615", "H -0.253 1.482 -2.854", "H 1.227 1.146 0.109", "H -0.414 4.504 0.235", "H 1.746 -4.003 1.478", "H 2.214 -0.306 1.278", "H -1.002 -0.689 2.626", "H 2.510 -2.681 1.728", "H 0.325 0.612 2.105", "H 1.267 0.279 -3.963", "H 0.583 -0.636 -2.902", "H -1.659 0.793 -0.121", "H -2.081 -0.730 -1.372", "H -1.980 -1.905 2.457", "H -0.969 1.403 1.898"], "intermediate 3": ["O -0.250 3.266 0.142", "Si 0.427 1.868 -0.434", "O 0.413 2.139 -2.055", "O 1.824 1.483 0.217", "O -0.615 0.592 -0.113", "Y -0.323 -1.803 0.253", "O -2.507 -1.804 0.523", "O 1.983 -1.088 0.153", "O 0.078 -1.124 2.526", "F -0.232 -1.998 -1.894", "F 0.135 -3.825 0.671", "O 0.788 -0.155 -3.456", "O -3.259 0.498 -0.442", "O 1.619 1.036 2.805", "H -0.208 3.402 1.099", "H 0.573 1.333 -2.611", "H 2.023 -0.066 0.152", "H -3.114 -0.443 -0.100", "H 2.472 -1.379 -0.632", "H 0.660 -0.323 2.679", "H -3.524 0.398 -1.368", "H 1.761 1.256 1.831", "H 1.730 -0.363 -3.551", "H 0.422 -0.876 -2.879", "H -1.585 0.715 -0.313", "H -3.084 -2.578 0.559", "H -0.707 -0.996 3.080", "H 2.499 0.833 3.157"], "saddle 4": ["O 0.304 2.415 -1.988", "Si 0.328 1.973 -0.416", "O 1.836 1.733 0.153", "O -0.393 3.263 0.311", "O -0.491 0.576 -0.164", "Y 0.225 -1.740 0.121", "O -1.958 -2.097 -0.615", "O 1.947 -0.665 1.114", "O -0.900 -1.522 2.268", "F 0.991 -1.644 -1.890", "F 0.735 -3.755 0.513", "O 1.053 0.364 -3.570", "O -2.853 0.148 -0.739", "O 0.890 0.149 3.396", "H 0.594 1.707 -2.625", "H 1.992 0.804 0.541", "H -0.411 3.279 1.279", "H -2.487 -1.050 -0.707", "H 2.819 -1.081 1.163", "H -0.396 -0.860 2.813", "H -3.048 0.372 -1.661", "H 1.394 -0.106 2.563", "H 1.966 0.447 -3.884", "H 1.059 -0.418 -2.956", "H -1.532 0.506 -0.443", "H -2.529 -2.682 -0.097", "H -1.815 -1.204 2.232", "H 0.682 1.089 3.287"]}, "run_times": ["search by a learned potential (OrbMol-v2) plus a model of solvation (28 atoms): 1,007 s on 32 vCPUs (AMD EPYC).", "convergence of saddles, with the descents to their ends, by B3LYP-D4 in C-PCM water, in PySCF, 10 runs (28 atoms): 331 to 1,256 s each on 16 vCPUs (AMD EPYC, Intel Xeon).", "relaxation of the lowest candidates by B3LYP-D4 in C-PCM water, in PySCF, 6 runs (28 atoms): 197 to 772 s each on 16 vCPUs (AMD EPYC, Intel Xeon).", "search by a learned potential (OrbMol-v2) plus a model of solvation, 5 runs (12 to 28 atoms): 138 to 3,295 s each on 16 vCPUs (AMD EPYC, Intel Xeon).", "vibrations by B3LYP-D4 in C-PCM water, in PySCF, 9 runs (28 atoms): 588 to 835 s each on 32 vCPUs (AMD EPYC, Intel Xeon).", "def2-TZVPD single points in PySCF, in four functionals in SMD water, and in ωB97M-V also in C-PCM and a vacuum, 14 runs (28 atoms): 719 to 982 s each on 8 vCPUs (AMD EPYC, Intel Xeon).", "relaxation of the lowest candidates by B3LYP-D4 in C-PCM water, in PySCF (16 atoms): 356 s on 8 vCPUs (AMD EPYC).", "vibrations by B3LYP-D4 in C-PCM water, in PySCF (16 atoms): 320 s on 16 vCPUs (AMD EPYC).", "relaxation of the lowest candidates by B3LYP-D4 in C-PCM water, in PySCF, 7 runs (2 to 12 atoms): 12 to 180 s each on 4 vCPUs (AMD EPYC, Intel Xeon).", "vibrations by B3LYP-D4 in C-PCM water, in PySCF, 6 runs (2 to 12 atoms): 7 to 189 s each on 4 vCPUs (AMD EPYC, Intel Xeon).", "def2-TZVPD single points in PySCF, in four functionals in SMD water, and in ωB97M-V also in C-PCM and a vacuum, 6 runs (2 to 16 atoms): 11 to 508 s each on 4 vCPUs (AMD EPYC, Intel Xeon).", "search by a learned potential (OrbMol-v2) plus a model of solvation, 3 runs (2 to 9 atoms): 11 to 228 s each on 4 vCPUs (AMD EPYC)."]}